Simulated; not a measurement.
{"material": "amorphous SiO₂/largely crystalline HfO₂ with an oxide layer of 75% Sm and 25% Ta", "family": "dipole layers between amorphous silica and largely crystalline hafnia", "design": {"dopant": "Sm", "codopant": "Ta", "share": 25}, "added_cations_1e14_per_cm2": {"Sm": 5.44, "Ta": 1.81}, "method": "Learned potentials made this structure. NEP89 quenched the two films, and PET-MAD relaxed them, and then, with every mass set to 25 u, melted the middle of the stack at 5000 K, held it at 3200 K for 4.5 ps, cooled it to 1400 K in 9 ps and then to 100 K, and relaxed it. r²SCAN in our DFT code at 500 eV (PAW, Γ point, dipole correction) then relaxed it for up to 12 steps, towards 0.12 eV/Å. Atoms tagged 0 stayed where the potentials put them, and those tagged 2 moved as one body. The undoped stacks' and crystalline oxides' values were calculated beforehand in our DFT code, with the same PAW files. A threshold shift is the vacuum step of a blank, which is the same stack with a layer of HfO₂, less this stack's. The learned potential is poor for open 4f shells, so it melted Y in place of Sm, and only the DFT relaxation tells the two apart. There Sm is trivalent, with its 4f electrons held in the core, so their levels are left out of the gap.", "check_against_measurements": "This method missed its check: for six elements, differences between mean shifts were 0.32 V off, where 0.25 was allowed and predicting no change gives 0.44. That supports a large change's direction, and not its size. The other quantities are unchecked. No measured shift was compared for Sm.", "limits": "There is no silicon channel, gate metal or fixed charge, and the layer was put at the interface by hand. The potentials have no explicit long-range electrostatics. PET-MAD's energies favour large dipoles more than r²SCAN's do, so it probably exaggerates differences between layers. The slab's free faces can set its gap. The melt's height is fixed by an assumed volume for each oxide, which the added thickness mostly repeats.", "note": "This is one small glass. Its step scatters from glass to glass by 0.6 to 1.2 V, depending on the layer, so only the mean of many is a prediction. A state's shares are as our DFT code divides it among the atoms, and another division would give other shares.", "caution": "Some of these results are doubtful; see the notes after them.", "zero_of_the_shifts": "The blank only adds HfO₂ to HfO₂, which should shift nothing, yet its vacuum step lies 0.26 ± 0.05 V from that of the stack with no layer, for an unknown cause. So the zero of these shifts is unsure by about that much, and those from the blank were mostly more negative than the measured ones.", "threshold_shift_of_all_cells_V": {"mean": -0.351, "standard_error": 0.07, "cells": 128, "mean_from_the_stack_with_no_layer": -0.087}, "r2SCAN": {"vacuum_step_hafnia_less_silica_eV": -1.505, "slab_gap_eV": 3.998, "highest_filled_state_shares": {"O": 0.96, "Si": 0.03, "Hf": 0.0, "Sm": 0.01, "Ta": 0.0}, "lowest_empty_state_shares": {"O": 0.4, "Si": 0.0, "Hf": 0.07, "Sm": 0.11, "Ta": 0.42}, "threshold_shift_V": 0.087, "largest_force_left_eV_per_angstrom": 0.095, "dopants": {"Sm": {"effective_coordination_number": 5.59, "oxygen_bond_angstrom": 2.356, "share_of_its_oxygens_on_Si": 0.58, "share_of_its_oxygens_on_Hf": 0.31}, "Ta": {"effective_coordination_number": 4.63, "oxygen_bond_angstrom": 1.927, "share_of_its_oxygens_on_Si": 0.18, "share_of_its_oxygens_on_Hf": 0.55}}, "Si_O_Si_bridges": 41, "oxygens_on_one_Si": 14, "O_O_bonds": 0}, "structure_from_the_learned_potentials": {"cell_angstrom": [10.5, 10.5, 30.0], "elements": "O O O O O O Si O O O O O Si Si O O Si O O Si O O Si Si O O O Si O Si Si O O O O O Si O O O Si O O Si Si Si O Si Si Si Si Si O O Si Si O O O O O Si O O Si O O O O O O O Hf O Hf Hf O Hf Hf Hf O Hf O O O O O O O Hf Hf O Hf Hf O O O O Hf O O O Hf O O O O Hf O O O O O Hf O O O Hf Hf Hf O Hf O O O Hf Hf O O O O O O O O O O Hf Hf O O O Hf O O Sm O O O O Ta O O O Sm O O O Sm Ta Sm Sm O O O Sm", "tags": "1101110100001111010000111111010101100110101000101111100111111001100000012111212122221221212121112122112121121112211121111222212211221222212111221111111111111111111111", "positions_angstrom": [[10.416, 9.435, 14.314], [9.904, 1.003, 12.658], [5.738, 10.232, 6.552], [5.56, 3.452, 10.839], [4.53, 1.029, 13.767], [5.759, 1.028, 10.38], [6.43, 6.566, 7.78], [1.646, 5.853, 11.964], [1.25, 0.537, 7.665], [0.655, 1.933, 5.545], [3.642, 8.702, 6.99], [6.142, 5.999, 9.302], [8.698, 2.01, 13.191], [5.354, 7.282, 10.113], [10.033, 1.296, 9.328], [5.803, 7.623, 14.356], [0.728, 7.141, 8.181], [2.081, 2.086, 9.82], [9.621, 7.134, 5.635], [8.644, 1.46, 8.52], [10.139, 5.967, 7.939], [3.02, 0.403, 5.872], [4.151, 2.498, 14.282], [7.721, 0.386, 15.824], [9.795, 6.943, 14.853], [1.635, 7.528, 13.895], [10.244, 7.706, 12.193], [2.166, 6.016, 13.518], [0.461, 9.756, 5.44], [4.807, 7.311, 13.156], [0.999, 1.764, 8.702], [4.088, 8.828, 13.002], [2.16, 6.698, 7.529], [0.731, 7.141, 9.773], [7.608, 2.12, 11.995], [4.944, 6.432, 7.066], [1.363, 0.512, 6.049], [7.688, 2.472, 9.372], [8.733, 0.646, 17.025], [7.773, 0.113, 8.294], [4.826, 10.349, 9.835], [8.379, 9.39, 6.123], [8.062, 1.168, 14.448], [7.14, 9.61, 7.18], [4.124, 10.233, 6.93], [3.674, 7.267, 7.701], [1.634, 0.78, 17.106], [10.28, 2.947, 6.53], [1.048, 7.232, 11.31], [0.046, 7.881, 13.791], [2.915, 9.538, 12.098], [6.713, 2.375, 10.661], [1.618, 5.025, 14.632], [0.056, 8.493, 7.586], [9.87, 8.713, 6.133], [0.49, 0.336, 13.635], [5.635, 8.944, 10.043], [2.194, 8.365, 11.321], [9.247, 3.42, 13.716], [3.058, 4.602, 18.716], [7.414, 9.329, 15.554], [9.252, 5.818, 6.582], [8.962, 2.128, 7.068], [5.356, 6.923, 11.678], [1.577, 1.974, 16.064], [9.746, 4.379, 5.939], [3.961, 7.389, 9.296], [6.796, 8.162, 7.844], [7.65, 5.815, 6.988], [4.055, 0.388, 8.423], [0.745, 3.134, 7.845], [1.878, 10.48, 12.866], [5.106, 6.75, 23.03], [8.46, 1.779, 20.753], [5.129, 0.543, 19.209], [8.625, 5.842, 19.163], [5.105, 2.866, 24.504], [6.832, 8.45, 20.406], [3.355, 4.162, 24.134], [1.585, 0.597, 19.095], [1.606, 2.867, 24.506], [6.857, 9.414, 24.131], [10.356, 0.384, 22.745], [6.855, 2.913, 22.549], [5.065, 4.109, 17.436], [5.108, 8.119, 24.501], [5.105, 0.059, 24.556], [3.314, 9.627, 18.673], [3.354, 2.912, 22.549], [1.522, 5.846, 19.275], [3.356, 9.413, 24.131], [6.883, 10.006, 18.969], [6.853, 4.163, 24.133], [10.332, 3.233, 20.441], [3.382, 7.092, 19.091], [1.581, 4.338, 20.717], [3.356, 0.385, 22.742], [6.95, 4.73, 18.956], [8.604, 6.749, 23.031], [10.359, 8.163, 22.545], [1.628, 9.613, 20.611], [8.664, 9.572, 20.61], [10.356, 9.41, 24.132], [1.64, 1.799, 20.876], [3.357, 5.635, 22.744], [10.407, 7.202, 18.999], [5.206, 1.731, 20.854], [1.605, 6.749, 23.029], [10.384, 1.804, 19.035], [10.336, 4.696, 18.89], [8.619, 4.31, 20.706], [8.606, 8.118, 24.502], [8.605, 0.06, 24.56], [6.871, 3.221, 20.405], [5.23, 8.962, 17.041], [4.566, 6.493, 16.917], [10.356, 2.91, 22.551], [8.716, 0.507, 19.061], [10.379, 8.535, 20.486], [3.266, 3.174, 20.401], [10.385, 9.726, 18.688], [5.107, 1.5, 23.031], [3.357, 8.162, 22.547], [1.605, 5.308, 24.556], [5.105, 5.309, 24.558], [5.092, 5.687, 19.038], [1.606, 1.499, 23.033], [8.607, 2.868, 24.506], [1.769, 6.762, 17.158], [5.007, 4.265, 20.507], [8.602, 5.309, 24.56], [6.854, 5.635, 22.744], [1.599, 7.062, 20.928], [6.859, 8.164, 22.546], [1.605, 8.117, 24.5], [6.858, 0.387, 22.743], [1.606, 0.058, 24.559], [3.355, 8.46, 20.538], [10.355, 4.163, 24.135], [7.923, 3.832, 16.351], [5.052, 9.587, 20.636], [8.536, 7.054, 20.82], [8.608, 1.5, 23.034], [10.353, 5.635, 22.746], [3.624, 10.474, 10.969], [9.9, 4.541, 15.361], [6.217, 1.038, 16.226], [3.402, 1.73, 18.97], [0.813, 1.431, 14.752], [3.417, 3.281, 13.103], [6.353, 3.0, 16.697], [6.652, 7.202, 18.793], [5.15, 7.009, 20.885], [6.595, 2.094, 18.618], [5.01, 9.82, 14.969], [3.128, 2.443, 15.63], [5.404, 3.285, 14.997], [0.972, 3.401, 16.541], [10.385, 7.983, 16.92], [3.531, 8.156, 17.262], [3.039, 4.699, 16.436], [3.691, 2.425, 11.183], [3.782, 6.146, 13.608], [2.991, 9.0, 15.742], [8.705, 6.602, 17.186], [6.735, 7.416, 16.452]]}, "structure_after_r2SCAN": {"cell_angstrom": [10.5, 10.5, 30.0], "elements": "O O O O O O Si O O O O O Si Si O O Si O O Si O O Si Si O O O Si O Si Si O O O O O Si O O O Si O O Si Si Si O Si Si Si Si Si O O Si Si O O O O O Si O O Si O O O O O O O Hf O Hf Hf O Hf Hf Hf O Hf O O O O O O O Hf Hf O Hf Hf O O O O Hf O O O Hf O O O O Hf O O O O O Hf O O O Hf Hf Hf O Hf O O O Hf Hf O O O O O O O O O O Hf Hf O O O Hf O O Sm O O O O Ta O O O Sm O O O Sm Ta Sm Sm O O O Sm", "tags": "1101110100001111010000111111010101100110101000101111100111111001100000012111212122221221212121112122112121121112211121111222212211221222212111221111111111111111111111", "positions_angstrom": [[10.333, 9.646, 14.198], [9.906, 1.272, 12.626], [5.738, 10.232, 6.552], [5.529, 3.487, 10.769], [4.528, 1.355, 13.6], [5.805, 1.027, 10.401], [6.43, 6.566, 7.78], [1.603, 6.012, 12.001], [1.25, 0.537, 7.665], [0.655, 1.933, 5.545], [3.642, 8.702, 6.99], [6.142, 5.999, 9.302], [8.666, 2.218, 13.186], [5.349, 7.296, 10.111], [10.031, 1.288, 9.32], [5.778, 7.819, 14.272], [0.728, 7.141, 8.181], [2.063, 2.082, 9.828], [9.621, 7.134, 5.635], [8.644, 1.46, 8.52], [10.139, 5.967, 7.939], [3.02, 0.403, 5.872], [4.071, 2.735, 14.304], [7.689, 0.615, 15.83], [9.617, 7.203, 14.823], [1.497, 7.718, 13.897], [10.13, 7.814, 12.148], [2.07, 6.208, 13.558], [0.461, 9.756, 5.44], [4.73, 7.446, 13.136], [0.999, 1.764, 8.702], [3.974, 8.934, 12.96], [2.16, 6.698, 7.529], [0.698, 7.138, 9.767], [7.574, 2.269, 11.996], [4.944, 6.432, 7.066], [1.363, 0.512, 6.049], [7.693, 2.486, 9.357], [8.65, 0.917, 17.064], [7.773, 0.113, 8.294], [4.843, 10.383, 9.833], [8.379, 9.39, 6.123], [8.054, 1.343, 14.437], [7.14, 9.61, 7.18], [4.124, 10.233, 6.93], [3.674, 7.267, 7.701], [1.53, 0.905, 17.15], [10.28, 2.947, 6.53], [0.954, 7.34, 11.297], [-0.09, 8.074, 13.737], [2.825, 9.657, 12.041], [6.7, 2.421, 10.633], [1.496, 5.248, 14.676], [0.056, 8.493, 7.586], [9.87, 8.713, 6.133], [0.463, 0.542, 13.581], [5.631, 8.958, 10.048], [2.036, 8.532, 11.274], [9.161, 3.631, 13.748], [3.009, 4.883, 18.803], [7.417, 9.55, 15.579], [9.252, 5.818, 6.582], [8.962, 2.128, 7.068], [5.262, 6.955, 11.683], [1.543, 2.086, 16.085], [9.746, 4.379, 5.939], [3.961, 7.389, 9.296], [6.796, 8.162, 7.844], [7.65, 5.815, 6.988], [4.055, 0.388, 8.423], [0.745, 3.134, 7.845], [1.866, 10.686, 12.819], [5.025, 7.058, 23.078], [8.377, 2.072, 20.804], [5.041, 0.814, 19.301], [8.564, 6.118, 19.222], [5.024, 3.174, 24.551], [6.767, 8.73, 20.449], [3.274, 4.47, 24.181], [1.486, 0.877, 19.148], [1.525, 3.175, 24.554], [6.776, 9.721, 24.179], [10.275, 0.691, 22.793], [6.774, 3.22, 22.597], [4.993, 4.265, 17.572], [5.027, 8.426, 24.549], [5.024, 0.367, 24.603], [3.305, 9.887, 18.705], [3.273, 3.22, 22.596], [1.455, 6.129, 19.315], [3.275, 9.721, 24.179], [6.784, 10.268, 19.025], [6.772, 4.47, 24.181], [10.27, 3.521, 20.482], [3.329, 7.375, 19.129], [1.504, 4.638, 20.777], [3.275, 0.692, 22.789], [6.884, 5.0, 19.024], [8.523, 7.057, 23.079], [10.278, 8.471, 22.593], [1.564, 9.902, 20.631], [8.578, 9.87, 20.665], [10.275, 9.718, 24.18], [1.552, 2.103, 20.921], [3.276, 5.943, 22.792], [10.333, 7.484, 19.047], [5.13, 2.029, 20.908], [1.524, 7.056, 23.077], [10.3, 2.078, 19.083], [10.282, 4.959, 18.924], [8.56, 4.605, 20.755], [8.525, 8.426, 24.55], [8.524, 0.367, 24.608], [6.804, 3.507, 20.46], [5.219, 9.162, 17.021], [4.555, 6.7, 17.006], [10.276, 3.218, 22.599], [8.613, 0.792, 19.115], [10.293, 8.818, 20.53], [3.188, 3.47, 20.445], [10.282, 10.013, 18.758], [5.026, 1.807, 23.078], [3.276, 8.47, 22.594], [1.524, 5.616, 24.604], [5.024, 5.616, 24.606], [5.043, 5.957, 19.107], [1.525, 1.807, 23.081], [8.526, 3.176, 24.554], [1.733, 6.991, 17.218], [4.94, 4.546, 20.573], [8.521, 5.616, 24.607], [6.773, 5.943, 22.791], [1.533, 7.359, 20.967], [6.778, 8.471, 22.594], [1.524, 8.425, 24.548], [6.777, 0.695, 22.791], [1.526, 0.366, 24.606], [3.283, 8.74, 20.578], [10.274, 4.47, 24.183], [7.769, 4.102, 16.415], [4.974, 9.876, 20.722], [8.481, 7.352, 20.88], [8.527, 1.808, 23.082], [10.272, 5.943, 22.793], [3.626, 10.517, 10.938], [9.816, 4.777, 15.47], [6.17, 1.267, 16.192], [3.311, 1.997, 19.026], [0.783, 1.564, 14.764], [3.272, 3.576, 13.213], [6.255, 3.199, 16.76], [6.67, 7.463, 18.841], [5.086, 7.299, 20.916], [6.553, 2.328, 18.671], [4.966, 10.045, 14.891], [3.117, 2.444, 15.664], [5.248, 3.576, 15.085], [0.991, 3.525, 16.575], [10.387, 8.294, 16.895], [3.54, 8.402, 17.304], [3.034, 4.886, 16.441], [3.646, 2.475, 11.314], [3.684, 6.353, 13.713], [2.935, 9.189, 15.771], [8.75, 6.729, 17.202], [6.764, 7.533, 16.386]]}, "notes_on_the_results": {"known_limit": "Where our DFT code holds a lanthanide's 4f shell in the core, it uses pslibrary's PAW files with an added f projector. That projector was set by agreement with VASP, so a repeat in VASP isn't wholly independent. "}, "run_times": ["melt and quench of 2 cells with the learned potential PET-MAD, 64 runs (166 atoms): 3,091 to 5,809 s each on 4 vCPUs (AMD EPYC, Intel Xeon).", "r²SCAN relaxation in our DFT code, 128 runs (166 atoms): 147 to 1,119 s each on 16 vCPUs (AMD EPYC, Intel Xeon).", "HSE06 single point in our DFT code, 4 runs (166 atoms): 480 to 665 s each on 16 vCPUs (AMD EPYC)."]}